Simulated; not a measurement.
{"material": "amorphous Ge₂₉As₁₂Te₅₉", "nominal_atomic_percent": {"As": 12.0, "Ge": 29.0, "Te": 59.0}, "how_its_cells_were_made": "A learned potential (a NEP) cooled 6 melts of about 100 atoms (starting temperature 1200 K) at 0.7 K/ps, under 0.3 GPa, and another, PET-MAD, annealed them. VASP, in r²SCAN+rVV10 without spin, then relaxed each glass's atoms and volume at 0 K. The melts were cooled under a load, which was chosen to bring six trial glasses near their measured densities. So fast a quench leaves more disorder than a real glass has, and the composition may really crystallise or unmix.", "cell": "Number 2 of 6. One cell's values scatter about the glass's.", "atoms_in_the_cell": {"As": 12, "Ge": 29, "Te": 59}, "structure": {"method": "A learned potential's quench, last relaxed in r²SCAN+rVV10 by our DFT code.", "cubic_cell_side_angstrom": 14.843, "positions_angstrom": {"As": [[7.93, 13.09, 4.21], [11.54, 5.26, 6.26], [7.61, 8.56, 10.89], [0.68, 1.04, 2.88], [2.4, 4.54, 13.35], [13.8, 7.94, 3.84], [13.28, 9.18, 5.95], [0.52, 8.72, 7.25], [14.59, 10.11, 9.15], [0.66, 6.48, 4.84], [7.47, 9.09, 13.35], [8.99, 7.3, 14.4]], "Ge": [[6.87, 6.72, 4.11], [11.0, 11.9, 14.6], [9.85, 13.83, 8.52], [13.23, 4.45, 1.83], [8.34, 10.08, 7.62], [7.18, 12.22, 0.6], [0.1, 6.6, 8.44], [2.04, 3.07, 3.34], [0.67, 5.07, 2.82], [8.42, 3.98, 6.35], [12.29, 2.2, 9.2], [12.01, 4.5, 13.09], [4.77, 12.68, 7.26], [12.0, 10.98, 8.47], [8.43, 3.41, 14.15], [11.47, 7.74, 6.72], [3.77, 10.38, 10.02], [1.71, 3.15, 9.6], [1.23, 11.78, 5.54], [12.75, 13.96, 11.62], [0.67, 11.16, 2.27], [4.58, 6.52, 2.23], [4.83, 4.41, 5.73], [4.22, 11.91, 3.26], [1.51, 9.94, 10.87], [2.6, 2.46, 14.63], [12.03, 8.57, 0.74], [4.67, 1.77, 11.54], [3.47, 10.53, 14.49]], "Te": [[14.75, 1.71, 8.38], [13.47, 1.95, 4.23], [2.51, 12.73, 1.23], [0.43, 13.81, 10.87], [2.45, 5.53, 8.75], [5.06, 8.03, 13.55], [0.6, 12.39, 8.08], [11.25, 4.57, 8.99], [11.59, 0.53, 7.33], [10.82, 3.03, 0.24], [10.66, 8.65, 9.03], [1.2, 7.62, 11.98], [7.64, 11.06, 10.11], [6.51, 11.35, 5.6], [5.5, 12.03, 13.42], [7.32, 5.47, 0.44], [7.94, 6.69, 6.73], [2.9, 2.7, 5.78], [5.17, 9.21, 1.55], [9.12, 13.66, 14.38], [14.01, 12.45, 3.95], [4.09, 12.8, 10.71], [11.72, 1.5, 11.65], [0.46, 11.57, 12.64], [3.1, 13.63, 5.15], [0.54, 3.35, 11.88], [9.61, 8.54, 5.1], [4.68, 4.32, 12.13], [10.06, 11.97, 6.64], [13.68, 7.01, 10.7], [11.63, 0.03, 3.28], [8.38, 10.27, 2.01], [3.75, 1.54, 9.13], [8.07, 0.53, 5.56], [0.12, 1.9, 0.44], [9.36, 1.6, 3.27], [2.06, 6.8, 1.43], [2.0, 9.7, 4.05], [14.56, 9.7, 0.39], [9.97, 6.13, 12.22], [10.81, 12.37, 10.64], [3.96, 10.08, 7.45], [7.33, 14.33, 8.78], [4.15, 2.77, 1.85], [14.16, 4.89, 6.49], [5.02, 8.02, 10.58], [12.98, 13.58, 14.22], [6.08, 13.86, 2.44], [11.13, 9.69, 13.2], [11.83, 6.2, 3.43], [6.8, 3.95, 4.04], [8.42, 3.81, 11.55], [6.21, 4.41, 7.98], [7.12, 0.79, 11.7], [4.24, 6.87, 5.05], [11.01, 11.26, 2.31], [3.25, 0.4, 13.22], [6.75, 1.48, 14.49], [13.43, 6.26, 14.58]]}}, "density": {"method": "The volume that VASP's r²SCAN+rVV10 gave after the learned potential's quench.", "known_error": "It was about 4% under the measured density in 32 chalcogenide glasses and films.", "g_per_cm3": 5.35}, "thermal_conductivity": {"method": "Calculated by the harmonic theory of Allen and Feldman, in r²SCAN+rVV10 without spin, by our plane-wave PAW DFT code. That relaxed the cell's atoms again at its volume, to 0.003 eV/Å, and found its force constants by perturbation theory, at 300 eV and Γ. They were interpolated to 4×4×4 wavevectors, with the long-ranged forces of the Born charges. A mode's diffusivity sums its couplings to the others by the heat flux, and we gave that sum's delta function a Gaussian's standard deviation of 0.3 meV, which is four spacings of the lower half of the modes. The modes have Bose–Einstein statistics, and the structure is frozen at every temperature. Anharmonicity, the long free paths of sound waves, any electrons' heat and a film's interfaces are left out.", "known_error": "It usually reads low, and it failed its check on changes. For about 35 chalcogenide glasses and films at room temperature, it gave a median of about 0.75 of the measured value, and 0.6 to 1.15 for eight in ten. Most bulk selenides read about 0.7, as did Ge₂Sb₂Te₅, the best-measured film, while one laboratory's films and two Te-rich glasses mostly read high. It followed the changes among bulk Ge–Ga–Se glasses, but among like tellurides it did worse than assuming none. Other temperatures are unchecked, and many such glasses soften or crystallise below 600 K.", "at_300_k_w_per_m_k": 0.133, "along_x_y_and_z_at_300_k_w_per_m_k": [0.145, 0.116, 0.136], "by_temperature_w_per_m_k": {"100 K": 0.125, "150 K": 0.129, "200 K": 0.131, "250 K": 0.132, "300 K": 0.133, "400 K": 0.133, "500 K": 0.133, "600 K": 0.133}}, "dielectric_response": {"method": "Perturbation theory in r²SCAN+rVV10 by our DFT code, on one shifted k-point, with the ions' part from the harmonic modes at Γ. One soft mode can dominate that part in a cell.", "known_error": "These weren't checked against measurements, and defect levels in a quenched cell's gap can inflate them. In 99 chalcogenide cells the electronic constant was a median 6% above that of a method in VASP, and the static one 9%. In this cell, the program warned that the k-points may be too few for this response.", "electronic_dielectric_constant": 15.3, "static_dielectric_constant": 26.4, "mean_born_charges_e": {"As": 0.71, "Ge": 2.04, "Te": -1.15}}, "run_times": ["r²SCAN+rVV10 relaxation, perturbation theory with a field and Allen–Feldman sums in our DFT code (100 atoms): 2,973 s on 16 vCPUs (AMD EPYC)."]}